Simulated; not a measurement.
{"formula": "NbFe6P4", "space_group": "P-6m2", "property": "magnetic ground state among collinear orders", "method": {"name": "r²SCAN", "program": "dft", "known_error": "On metals of V to Ni other than oxides and halides in our tests, it told rightly whether a magnet has a net moment or is an antiferromagnet in 82 of 96, made strong magnets' net moments 14% too large on average, and gave moments to 13 of 22 that have no magnetic order. Its competing phases and elements may have used any of our builds. Put on one zero, their energies agreed within 0.13 meV per atom in nine of ten, but about one magnetic run in fifty ended in another state."}, "notes": ["The moments are spins alone, and a site's is that within a sphere whose radius is about 0.4 of its atom's shortest bond.", "A label such as Fe1 counts that element's sites, in the structure's order.", "r²SCAN puts the magnetic metals Cr, Fe and Co too low in energy beside many of their compounds, so one that has been made can seem unstable, most of all where that element is among its competing phases.", "Plain r²SCAN's moments in the antiferromagnetic metals that we tested were about right where the measured ones are large, but 1 to 2 μB too high where those are about 2 μB or less. Plain r²SCAN also gives moments, small or large, to many metals that have no magnetic order."], "caution": "Some of these results are doubtful; see the notes after them.", "values": {"magnetic_order": "antiferromagnetic", "kind_of_order_is_decided_in_this_method": true, "net_moment_μB_per_formula_unit": 0.0, "site_moments_μB": {"Nb": [0.1, -0.1], "Fe1": [2.13, -2.13, 2.05, -2.05], "Fe2": [1.47, -1.47, 1.37, -1.37]}, "list_of_orders": [{"order": "the ground state's order (spins opposed in none of the Fe2–Fe2 pairs at 2.62 Å, half of the Fe1–Fe2 pairs at 2.69 Å and 2/3 of the Fe2–Fe2 pairs at 3.91 Å)", "energy_meV_per_magnetic_atom": -8.1}, {"order": "spins opposed in none of the Fe2–Fe2 pairs at 2.62 Å, half of the Fe1–Fe2 pairs at 2.69 Å and none of the Fe2–Fe2 pairs at 3.91 Å", "energy_meV_per_magnetic_atom": -1.1}, {"order": "spins opposed in none of the Fe2–Fe2 pairs at 2.62 Å, all of the Fe1–Fe2 pairs at 2.69 Å and none of the Fe2–Fe2 pairs at 3.91 Å", "energy_meV_per_magnetic_atom": 0}]}, "structure": {"cell": {"a": 6.541, "c": 3.483}, "sites": [["Nb", "1a", 0, 0, 0], ["Fe", "3j", 0.5406, 0.4594, 0], ["Fe", "3k", 0.1998, 0.8002, 0.5], ["P", "1c", "1/3", "2/3", 0], ["P", "3k", 0.8187, 0.1813, 0.5]], "relaxed_in": "r²SCAN", "starting_structure": "a guess, made by putting other elements into another crystal's structure, and relaxing or resizing it with learned potentials"}, "ground_state": {"method": "r²SCAN", "program": "dft", "energy_above_hull_meV_per_atom": 71}, "notes_on_the_results": {"notes": ["By their coarse meshes of k-points, the list's energies can be several meV off.", "Spins are parallel out to 2.62 Å, and opposed in half of the Fe1–Fe2 pairs at 2.70 Å and in all of the Fe1–Fe1 pairs at 3.48 Å.", "This is the lowest state found from 23 collinear starts. The list's distances and energies, per Fe, are from rougher runs with fewer k-points, on the structure relaxed from parallel spins. With the two compared states relaxed and with the full k-points, this state lies 11.4 meV per Fe below the state that parallel spins led to. Some spins of a parallel start turned over by themselves, so there is no relaxed parallel state to compare with. The list leaves out further states, from +26 up.", "In its magnetic order, a distortion shifts atoms by up to 0.02 Å, which is averaged out in the structure that is given."]}}